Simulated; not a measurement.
{"film": "amorphous In–Ga–Zn oxide (In:Ga:Zn = 1:1:4)", "defect": "one H in an oxygen vacancy", "method": "Plane-wave PAW DFT in VASP 6.6.1, with the potentials In_d, Ga_d_GW, Zn, O and H, at 450 eV, in a periodic amorphous cell of about 72 metal atoms, made self-consistent at the one k-point (¼, ¼, ¼). Each run begins with a rough one in PBEsol, which in a charged cell gives a BRMIX warning, as it starts from neutral atoms. Every run is a single point at a structure that r²SCAN relaxed in our DFT code, in a cell that a learned potential had quenched. A defect's structure is a minimum from a search about one site. It needn't be the lowest there, nor its charge the stable one. The cell has one defect for about 100 O, and a uniform background cancels any charge. Its O are matched to the perfect film's by the least movement, which also names any vacant site, and a distance from the defect is from the nearest of that site and its H. r²SCAN and LAK are meta-GGAs, and HSE06 is a screened hybrid. A quadrupole coupling, as NMR sees it, is C_Q = eQV_zz/h, where V_zz is the largest principal value in size of the electric field gradient at the nucleus, with the atoms at rest and no spin. η is that tensor's asymmetry, from 0 to 1, and near 1 the sign of C_Q means little. Q is 2.85783 for ²H, −25.58 for ¹⁷O, 772 for ¹¹⁵In, 107 for ⁷¹Ga and 122 for ⁶⁷Zn, in mb (Pyykkö, Mol. Phys. 116, 1328, 2018), the last good to 8%. The cores are frozen, so their polarisation is left out. The atoms described are any H, any hydroxyl's O, the nearest metal to any H on metal and, where electrons are trapped, the nearby metal or pair of metals whose spheres gain most s electrons in r²SCAN. Beside an H, those must also match the metals that hold the electrons in our DFT code. If that leaves no O or no metal, the most changed one is added, which is that within 4 Å whose 1s level the defect moves most, up or down. In, Ga and Zn count as bonded to O within 2.65, 2.35 and 2.5 Å, and to H within 2.45, 2.2 and 2.25, and H to O within 1.3.", "film's_making": "The film is modelled by 6 cubic, periodic and stoichiometric cells of 156 atoms, with no surface and no hydrogen of their own. A learned potential cooled each from a melt, at 10 K/ps from 1,900 to 700 K, at no pressure. 2 more of this film's cells were dropped for beginning to crystallise. r²SCAN relaxed the cells to zero pressure, though a cube keeps a shear stress of about 1 GPa, and aged them: it put a vacancy (neutral, and +2) or a proton at each O, or a hydride beside each metal atom, relaxed, undid that and relaxed again, and kept any form that was over 0.04 eV lower with no O–O or metal–metal bond. A wider search can still find lower ones. A sputtered or ALD film isn't made so, and its structure may differ.", "known_errors": "Against PySCF's r²SCAN with all electrons in 11 small molecules, the gradients at In, Ga and Zn were on average 10 to 12% too small with the usual potentials, and 2 to 4% with semicore ones, which free the next s and p shells. With either they were about 4% too small at O, and 3% too large at H. In four cells of amorphous InGaZnO₄, semicore potentials raised In's by 10%, Ga's by 9% and Zn's by 4%. No value here is corrected for that. In five defects' cells with the usual potentials, a cutoff of 600 eV or four k-points moved an element's in r²SCAN by under 1% on average. No larger cell was tried, and no second code has repeated a film.", "lab_check": "Against seven measured couplings of Zn, Ga and O in crystalline oxides and hydroxides, r²SCAN's median miss was 20%, which misses our bar of 15%, LAK's 20% and HSE06's 18%. r²SCAN's were 20 to 26% too small at three Ga, 43% at the one Zn, and up to 17% too large at three O. With semicore potentials, which we tried afterwards, its median miss was 18%. We found none at In or H, or in a film.", "series": "Quadrupole couplings: single H atoms in oxygen vacancies in amorphous In–Ga–Zn oxide (In:Ga:Zn = 1:1:4)", "cell": {"name": "cell 5, site 107", "atoms_with_no_defect": "In12 Ga12 Zn48 O84", "side_Å": 12.55, "film's_density_g/cm³": 5.7}, "charge": "+1", "hydrogen_is": "H on metal", "metals_about_the_vacant_site_in_the_perfect_film": "InGaZn2", "atoms_within_4_Å_of_the_defect_or_described_below,_by_their_numbers_in_this_cell,_xyz_in_Å": "the vacant site: 0.04 -0.23 -0.25; H 155: 0.00 0.00 0.00; Ga 15: -0.30 1.58 -0.29; Zn 28: 0.26 -0.56 1.72; In 3: -0.94 -1.84 -1.94; O 116: 0.95 -2.40 -1.25; Zn 68: 2.61 -0.83 -0.38; O 103: -2.12 1.79 -0.35; O 140: 2.16 -1.00 1.49; O 107: 0.48 2.67 0.98; O 85: 0.06 2.13 -2.04; O 95: -2.67 -0.91 -1.33; O 122: -0.53 -2.43 1.71; O 146: 2.67 0.95 -1.11; O 111: -0.53 0.58 3.01; O 87: -2.69 -0.36 1.54; Ga 13: -3.15 0.31 -0.07; O 99: -0.54 -0.72 -3.58; In 9: 0.46 -3.67 0.38; Zn 49: -0.28 2.58 2.78; Zn 62: -2.58 -2.22 1.73", "nuclei": [{"nucleus": "²H of atom 155", "is": "an H on metal", "neighbours_(and_how_many_O_each_metal_has)": "Ga at 1.64 Å (3 O), Zn at 1.83 Å (3 O); nearest O at 2.80 and 2.80 Å", "C_Q_MHz": {"r²SCAN": 0.06, "LAK": 0.063, "HSE06": 0.062}, "η": {"r²SCAN": 0.42, "LAK": 0.41, "HSE06": 0.44}}, {"nucleus": "¹⁷O of atom 116", "is": "the most changed O within 4 Å", "neighbours_(and_how_many_O_each_metal_has)": "Zn at 1.96 Å (4 O), In at 2.09 Å (4 O), In at 2.12 Å (4 O), Zn at 2.45 Å (4 O)", "from_the_defect_Å": 2.56, "in_the_perfect_film": "Zn at 1.92 Å (4 O), In at 2.10 Å (4 O), In at 2.14 Å (5 O), Zn at 2.27 Å (5 O)", "moved_from_there_Å": 0.14, "in_the_perfect_film_in_r²SCAN": {"C_Q_MHz": 2.89, "η": 0.94}, "C_Q_MHz": {"r²SCAN": -3.48, "LAK": -3.22, "HSE06": -3.64}, "η": {"r²SCAN": 0.66, "LAK": 0.63, "HSE06": 0.71}}, {"nucleus": "⁷¹Ga of atom 15", "is": "the nearest metal to an H on metal", "neighbours": "O at 1.84, 1.85 and 1.87 Å; H at 1.64 Å; nearest metal Zn at 2.98 Å", "from_the_defect_Å": 1.64, "in_the_perfect_film": "O at 1.84, 1.84, 1.86 and 1.87 Å; nearest metal Zn at 2.97 Å", "moved_from_there_Å": 0.1, "in_the_perfect_film_in_r²SCAN": {"C_Q_MHz": 4.5, "η": 0.94}, "C_Q_MHz": {"r²SCAN": -5.8, "LAK": -5.9, "HSE06": -6.4}, "η": {"r²SCAN": 0.92, "LAK": 0.93, "HSE06": 0.85}}], "other_atoms_within_4_Å": {"columns": "the atom (and its neighbours), its distance from the defect in Å, C_Q in MHz in the perfect film in r²SCAN, the same here in r²SCAN, LAK and HSE06, and η here in r²SCAN", "rows": ["Zn 28 (3 O and 1 H, was 4 O) 1.83 -16.7 -23.8 -24.1 -24.7 0.89", "In 3 (4 O, was 5 O) 2.54 -138 266 263 279 0.43", "Zn 68 (4 O, was 5 O) 2.64 -16.8 35.9 36.8 36.6 0.28", "O 103 (Ga2Zn) 2.80 -3.75 3.89 3.59 4.09 0.91", "O 140 (Zn4) 2.80 2.57 3.03 2.86 3.14 0.45", "O 107 (GaZn2) 2.89 5.71 5.68 5.32 5.88 0.87", "O 85 (InGaZn2) 2.95 -2.41 -2.58 -2.48 -2.63 0.57", "O 95 (InGaZn) 3.00 3.50 4.57 4.22 4.82 0.92", "O 122 (In2Zn2) 3.00 -2.73 -2.23 -2.07 -2.43 0.88", "O 146 (InZn2) 3.01 5.37 5.65 5.11 5.94 0.61", "O 111 (In2Zn2) 3.12 2.22 -2.45 -2.40 2.47 0.92", "O 87 (InGaZn) 3.12 4.93 4.65 4.37 4.82 0.51", "Ga 13 (4 O) 3.16 -12.1 -9.0 -9.0 -9.2 0.58", "O 99 (In2Zn2) 3.42 2.71 3.09 2.81 3.31 0.29", "In 9 (4 O) 3.53 -183 -193 -192 -207 0.90", "Zn 49 (4 O) 3.80 14.2 15.0 15.4 15.5 0.93", "Zn 62 (4 O) 3.82 -25.5 -26.6 -26.8 -27.9 0.44"]}, "run_times": ["r²SCAN ground state, with core levels and field gradients, in VASP, 2 runs (156 atoms): 602 to 691 s each on 16 vCPUs (AMD EPYC).", "LAK ground state, with core levels and field gradients, in VASP (156 atoms): 733 s on 16 vCPUs (AMD EPYC).", "HSE06 ground state, with core levels and field gradients, in VASP (156 atoms): 3,512 s on 16 vCPUs (AMD EPYC)."]}